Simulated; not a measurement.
{"formula": "PdGe", "space_group": "Pnma", "property": "surface energy and work function", "of": {"face": "(1 0 1)", "termination": "Ge, with Ge at 0.66 Å and 2 Pd at 0.85 Å beneath it as cut"}, "method": {"name": "r²SCAN on a slab", "program": "dft", "known_error": "In our r²SCAN tests, work functions were 0.2 eV too low on average and up to 0.7 (37 faces of 16 crystals), and five elements' mean surface energies within 21% of measurement; compounds' are untested."}, "notes": ["The surface stress is rough: in our test on one face of a metal, it went from 0.8 to 1.9 N/m with the mesh and the thickness.", "The cut breaks 19.8 Pd–Ge (2.54 to 2.65 Å) and 6.6 Pd–Pd (2.99 Å) bonds per nm², for the two new faces together.", "The slab is bare and stoichiometric. A learned potential (PET-OMat) chose its cut and starting positions, from which r²SCAN relaxed it. A reconstruction may have been missed, and no other thickness was tried."], "structure": {"cell": {"a": 5.788, "b": 3.546, "c": 6.291}, "sites": [["Pd", "4c", 0.003, 0.25, 0.1913], ["Ge", "4c", 0.1857, 0.25, 0.5771]], "relaxed_in": "r²SCAN", "starting_structure": "a measured one from the Crystallography Open Database", "slab": {"atoms": 24, "thickness_A": 12.8, "surface_cell": {"a": 3.55, "b": 8.55, "gamma": 90.0}}}, "values": {"surface_energy_J_per_m2": 1.2, "work_function_eV": 4.83, "tensile_surface_stress_averaged_over_directions_N_per_m": 2.3, "outer_atoms_move_out_from_slab_middle_A": {"Ge": -0.1}}, "ground_state": {"method": "r²SCAN", "program": "dft", "energy_above_hull_meV_per_atom": 0, "magnetic_order": "none"}, "run_times": {"this_property": ["The learned potential PET-OMat, screening and relaxations of candidate slabs, 3 runs (at most 112 atoms): from 30 s (1 face) to 3.4 min (14 faces) on 16 vCPUs, summing to 4.8 min.", "r²SCAN relaxation in a fixed cell, 3 runs (cell with vacuum): from 64 s (24 atoms, 55 k-points, 4 steps) to 10 min (32 atoms, 42 k-points, 12 steps) on 16 vCPUs (AMD EPYC), summing to 13 min.", "r²SCAN single point, 6 runs: from 14 s (8 atoms, 1,792 k-points) to 1.7 min (32 atoms, 80 k-points, cell with vacuum) on 16 vCPUs, summing to 5.3 min.", "Together these used 6.3 vCPU-hours.", "These runs were for 3 cuts of its faces together."]}}